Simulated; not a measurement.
{"formula": "Na2Mg2P3O9N", "space_group": "P2_13", "property": "lattice thermal conductivity", "of": {"temperature_K": 600}, "method": {"name": "the phonons' Boltzmann equation with three-phonon, four-phonon and isotope scattering, and wave-like tunnelling between branches, on forces from r²SCAN", "program": "The DFT code, phono3py 4.13 and FourPhonon 1.3, with our own scripts for the force constants", "known_error": "In our test of r²SCAN near 300 K on 7 crystals with such strongly damped phonons, it was typically a factor of 1.4 from the measured value, and mostly too low."}, "notes": ["The conductivity is a mean over directions, for the perfect lattice as it is at 0 K, whether or not that survives to this temperature.", "The force constants were fitted to the forces in 24 randomly displaced supercells, with Born charges found by perturbation theory with r²SCAN.", "The strongest bonds set the cubic forces' share, which says little of a loosely held atom.", "The carriers' medians are weighted by the heat that each mode carries, and that of the free path needn't be the product of the other two. These medians follow whichever modes still carry the heat, so more scattering can raise them.", "Branches are counted from the lowest at each wavevector.", "The phonons' mesh has 125 wavevectors, and a listed mode's share of the heat is that of all its equivalent wavevectors together. The modes nearest Γ also stand for the longer waves that the mesh misses, so their shares, and those of the lowest frequencies, depend on the mesh. The four-phonon rates are sampled at random, so the lifetime and share of a mode that is scattered mostly that way can be far off.", "Tunnelling between branches is in the conductivity, and is left out of the shares of the heat and of the medians.", "An element's sites are numbered in the order in which the structure lists them.", "Wavevectors q are in the reciprocal axes of the conventional cell.", "The remaining notes are on the crystal's structure and ground state.", "The gap in r²SCAN is typically 20 to 30% too narrow, by our tests."], "caution": "Some of these results are doubtful; see the notes after them.", "structure": {"cell": {"a": 9.238}, "sites": [["Na", "4a", 0.0377, 0.0377, 0.0377], ["Na", "4a", 0.7942, 0.7942, 0.7942], ["Mg", "4a", 0.3983, 0.3983, 0.3983], ["Mg", "4a", 0.5768, 0.5768, 0.5768], ["P", "12b", 0.0908, 0.261, 0.3415], ["O", "12b", 0.0041, 0.1333, 0.3993], ["O", "12b", 0.0132, 0.8711, 0.222], ["O", "12b", 0.0481, 0.806, 0.8263], ["N", "4a", 0.1994, 0.1994, 0.1994]], "relaxed_in": "r²SCAN", "starting_structure": "a measured one from the Crystallography Open Database"}, "values": {"conductivity_W_per_m_K": 1.4, "isotopically_pure_conductivity_W_per_m_K": 1.4, "conductivity_in_100_nm_grains_W_per_m_K": 1.3, "frequency_below_which_heat_is_carried_in_100_nm_grains_cm-1": {"50%": 54, "90%": 188}, "percent_of_heat_by_the_lowest_three_branches_in_100_nm_grains": 74, "lattice_thermal_diffusivity_mm2_per_s": 0.47, "isochoric_heat_capacity_MJ_per_m3_K": 3.09, "heat_carriers": {"median_free_path_nm": 11, "median_speed_km_per_s": 3.6, "median_lifetime_ps": 2.7, "percent_of_heat_capacity_that_carries_half_the_heat": 0.25}, "frequency_below_which_heat_is_carried_cm-1": {"50%": 46, "90%": 154}, "percent_of_heat_by_frequency_cm-1": {"0 to 50": 49, "50 to 100": 38, "100 to 150": 2, "150 to 200": 2, "200 to 250": 2, "250 to 300": 1, "over 300": 5}, "percent_of_heat_by_branch": {"1": 33, "2": 28, "3": 17, "4": 2, "5": 3, "6": 1, "7 to 204": 16}, "modes_that_carry_the_most_heat": [{"branch": 1, "at": "q = (1/5, 0, 0)", "equivalent_wavevectors": 6, "frequency_cm-1": 30, "speed_km_per_s": 4.3, "lifetime_ps": 12, "percent_of_heat": 15.6}, {"branch": 2, "at": "q = (1/5, 0, 0)", "equivalent_wavevectors": 6, "frequency_cm-1": 32, "speed_km_per_s": 4.0, "lifetime_ps": 9.0, "percent_of_heat": 10.4}, {"branch": 3, "at": "q = (1/5, 0, 0)", "equivalent_wavevectors": 6, "frequency_cm-1": 41, "speed_km_per_s": 5.3, "lifetime_ps": 4.6, "percent_of_heat": 9.3}, {"branch": 3, "at": "q = (1/5, 1/5, 0)", "equivalent_wavevectors": 12, "frequency_cm-1": 64, "speed_km_per_s": 4.7, "lifetime_ps": 2.3, "percent_of_heat": 6.2}, {"branch": 2, "at": "q = (1/5, 1/5, 0)", "equivalent_wavevectors": 12, "frequency_cm-1": 45, "speed_km_per_s": 4.2, "lifetime_ps": 2.7, "percent_of_heat": 5.8}, {"branch": 1, "at": "q = (1/5, 1/5, 0)", "equivalent_wavevectors": 12, "frequency_cm-1": 28, "speed_km_per_s": 2.8, "lifetime_ps": 4.3, "percent_of_heat": 4.3}, {"branch": 1, "at": "q = (2/5, 0, 1/5)", "equivalent_wavevectors": 12, "frequency_cm-1": 51, "speed_km_per_s": 3.6, "lifetime_ps": 2.6, "percent_of_heat": 3.4}, {"branch": 1, "at": "q = (2/5, 1/5, 1/5)", "equivalent_wavevectors": 24, "frequency_cm-1": 55, "speed_km_per_s": 3.1, "lifetime_ps": 1.7, "percent_of_heat": 3.2}], "heat_capacity_weighted_anharmonic_linewidth_percent_of_frequency": 5.8, "that_linewidth_without_four_phonon_scattering_percent": 3.7, "cubic_forces_at_classical_thermal_displacements_percent_of_harmonic": 18, "four_phonon_percent_of_heat_carrying_phonons_scattering": 28, "tunnelling_percent_of_conductivity": 56}, "ground_state": {"method": "r²SCAN", "program": "dft", "energy_above_hull_meV_per_atom": 0, "magnetic_order": "none"}, "notes_on_the_results": {"notes": ["The conductivity would be 22% higher without four-phonon scattering, and unchanged in the relaxation-time approximation.", "Our own correction for the longest sound waves, which phono3py's mesh samples poorly, gives 10% of the conductivity.", "The grains' walls are taken to scatter every phonon. The conductivity in grains includes 0.80 W/(m K) of tunnelling, which was calculated again with the walls' scattering added to the modes' widths.", "Tunnelling isn't calculated again for the mean values without four-phonon scattering and with one isotope of each element, but is held at 0.80 W/(m K).", "By the fitted force constants, the lowest optical mode at Γ is 69 cm⁻¹, with 51% of its kinetic energy on O (24% on O2 and 22% on O3), 25% on Na (19% on Na2), 12% on P and 11% on Mg; and the lowest mode of the waves that double the cell, at R, is 54 cm⁻¹, with 48% of its kinetic energy on O (22% on O3 and 17% on O2), 20% on Na (18% on Na2), 17% on P and 13% on Mg. A mode can be low because its atoms are heavy, so these shares needn't show which atom is held most loosely.", "At 600 K its phonons are strongly damped. Heat then also shifts their frequencies, which is left out, and can change the value by a third or more.", "A separate calculation of its harmonic spectrum, by frozen waves, found no imaginary mode at its own wavevectors."]}, "run_times": {"this_property": ["Drawing of randomly displaced supercells: 6 s on 4 vCPUs (AMD EPYC).", "r²SCAN single point, 28 runs: from 11 s (204 atoms, 2 k-points) to 3.8 min (340 atoms, 4 k-points) on 16 vCPUs, summing to 25 min.", "r²SCAN DFPT permittivity and Born charges with their ground state (68 atoms, 3×3×3 k-mesh, further k-points of its own for the field's response): 74 s on 16 vCPUs (Intel Xeon).", "phono3py and FourPhonon, phonon Boltzmann transport with three-phonon scattering and randomly sampled four-phonon processes, after a fit of force constants to given forces (68 atoms, 125 three-phonon q-points): 13 min on 16 vCPUs (AMD EPYC).", "Together these used 11 vCPU-hours."]}}